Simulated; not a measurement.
{"formula": "La2MgGeO6", "space_group": "R-3", "property": "spontaneous polarisation and its reversal", "method": {"name": "the symmetry of the structure as r²SCAN relaxed it, within 0.03 Å", "program": "dft", "known_error": "A shallow polar well can be lost in this method, as that of SbSI, a real ferroelectric, was in our tests."}, "notes": ["The remaining notes are on the crystal's structure and ground state.", "The gap in r²SCAN is typically 20 to 30% too narrow, by our tests."], "values": {"spontaneous_polarisation_μC_per_cm2": 0}, "structure": {"cell": {"a": 5.521, "c": 13.334}, "sites": [["La", "6c", 0, 0, 0.2506], ["Mg", "3a", 0, 0, 0], ["Ge", "3b", 0, 0, 0.5], ["O", "18f", 0.0148, 0.4495, 0.2477]], "relaxed_in": "r²SCAN", "starting_structure": "a measured one from the Crystallography Open Database"}, "ground_state": {"method": "r²SCAN", "program": "dft", "energy_above_hull_meV_per_atom": 0, "magnetic_order": "none"}, "notes_on_the_results": {"notes": ["The polar starting structure relaxes into one that isn't polar, and so has nothing to reverse.", "The remaining notes are on the crystal's structure and ground state.", "The crystal's relaxation began in space group R3 with 10 atoms in the primitive cell, and ended within 0.03 Å of the higher symmetry of space group R-3."]}}